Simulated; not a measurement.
{"formula": "TlAmBr3", "space_group": "Cmcm", "property": "magnetic ordering temperature, exchange couplings and magnons", "method": {"name": "r²SCAN+rVV10 fit to collinear orders' energies, with a classical Monte Carlo", "program": "The DFT code and UppASD 6.0.2", "known_error": "Our tests had too few crystals with such spins to give its error."}, "notes": ["These values belong to the calculated collinear order, which may well not be the real one, and another order would have others.", "The couplings are from the energies of collinear orders, with the relaxed crystal held. 12 runs were made, in cells of up to 20 atoms. The k-meshes have 32 to 81 points.", "The Curie–Weiss temperature is much rougher than an ordering temperature, and can have the wrong sign where couplings compete.", "With the same couplings, quantum spins S would have mean-field and Curie–Weiss temperatures (S + 1)/S times as large as these classical ones.", "The remaining notes are on the crystal's structure and ground state.", "Nearly all the compounds of Am from which the hull is built are copies of like elements' compounds, so a missing competing phase is likelier than usual.", "A partly filled 5f shell has several states in r²SCAN, and a calculation can end in one that is up to 0.1 eV per atom above the lowest, with another gap and another ranking of the magnetic orders. In our tests against measurement, r²SCAN bound trivalent americium too weakly, by about 0.8 eV for each Am atom, and tetravalent by 0.4. So it can make americium divalent where it really isn't.", "The ground state's moments on americium are the spins alone, without the orbital moments that spin–orbit coupling brings. In trivalent americium, the usual kind, the orbital moment cancels the spin, so americium may really have no moment.", "r²SCAN puts the filled 5f levels of americium too high and the empty ones too low, so the real gap may be much wider than r²SCAN's, as it was by 1.5 to 2 eV in our tests of three dioxides.", "With spin–orbit coupling a gap in r²SCAN+rVV10 is usually too narrow, so it needn't be nearer the real one than the gap without.", "r²SCAN+rVV10 can choose the wrong magnetic order, or give one to a crystal that really has none."], "caution": "Some of these results are doubtful; see the notes after them.", "structure": {"cell": {"a": 4.37, "b": 13.938, "c": 11.09}, "sites": [["Tl", "4c", 0, 0.2496, 0.25], ["Am", "4a", 0, 0, 0], ["Br", "4c", 0, 0.9237, 0.25], ["Br", "8f", 0, 0.3584, 0.5551]], "relaxed_in": "r²SCAN+rVV10", "starting_structure": "a guess, made by putting other elements into another crystal's structure, with its cell estimated from like compounds, by learned potentials and a fit to DFT's volumes"}, "values": {"curie_temperature_K": null}, "ground_state": {"method": "r²SCAN+rVV10", "program": "dft", "energy_above_hull_meV_per_atom": 40, "magnetic_order": "ferromagnetic", "kind_of_order_is_decided_in_this_method": false}, "notes_on_the_results": {"notes": ["Because of the f moments of Am, none of the figures below is given as a value.", "They are fitted to E = −Σ J e·e over pairs of unit vectors, so a positive J favours parallel spins. There are 4 couplings, out to 7.3 Å, which take in those of longer bonds. Of the couplings, 2 are too small to tell from none, and taken as none. The model lacks a coupling between spins two steps apart along a row of neighbours, at 8.7 Å, which no order in a merely doubled cell can show. The fit misses the energies by 0.21 meV per spin, where those energies span 14 meV per spin. So large a misfit could hide weak couplings that matter, so the results are rough. The spins are Am 7.0 μB, by the orders' net moments. Spin–orbit coupling is left out, and the functional describes the f moments of Am badly, so what follows may be far from the truth.", "The chief couplings in meV, each with the first atom's number of such neighbours: Am–Am +5.37 (2 at 4.37 Å), +1.83 (2 at 5.54 Å).", "All of one atom's couplings add up to: Am +14.4 meV.", "In the model this order is stable against every small turn, so no spiral, canting or other order lies lower. But the coupling that the model lacks, two steps along a row, can turn such an order into a spiral, and usually lowers the ordering temperature. So a spiral isn't ruled out for the crystal.", "In a classical Monte Carlo (UppASD) it orders at 21 K, against 56 K in mean field. In one direction its order has next to no stiffness, since its layers or chains are hardly coupled or since couplings cancel, and a lone layer or chain of such spins never quite orders. So the Monte Carlo's figure is only an estimate: the temperature at which the order spreads across the finite sample that was simulated, or across one of its layers. Whether and where the real crystal orders would depend on its anisotropy and on quantum fluctuations, which are left out. The Curie–Weiss temperature is +56 K for these classical spins.", "Magnons, by UppASD's linear spin-wave theory without anisotropy: their band is 8.2 meV wide, and some spins twist almost freely, at least in one direction, so no stiffness is given for the long waves.", "The remaining notes are on the crystal's structure and ground state.", "The magnetic order is undecided, since the lowest states are too close to rank with confidence.", "The gap depends on the order: in r²SCAN+rVV10 and on the same k-points, another state, with opposed spins and no net moment, has a gap that is 0.14 eV wider."]}, "run_times": {"this_property": ["r²SCAN+rVV10 single point, 11 runs (spin-polarised): from 42 s to 86 s (both of those: 20 atoms, 32 k-points) on 16 vCPUs (Intel Xeon), summing to 11 min.", "r²SCAN+rVV10 single point (10 atoms, 81 k-points, spin-polarised): 1.9 min on 4 vCPUs (Intel Xeon).", "UppASD, classical Heisenberg Monte Carlo temperature scan with the model's ground state and spin waves (2 spins and 4 couplings per cell, supercells of some thousands of spins): 18 s on 16 vCPUs (AMD EPYC).", "Together these used 3.2 vCPU-hours."]}}